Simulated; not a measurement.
{"material": "amorphous SiO₂/largely crystalline HfO₂ with an oxide layer of 75% Nd and 25% Sr", "family": "dipole layers between amorphous silica and largely crystalline hafnia", "design": {"dopant": "Nd", "codopant": "Sr", "share": 25}, "added_cations_1e14_per_cm2": {"Nd": 5.44, "Sr": 1.81}, "method": "Learned potentials made this structure. NEP89 quenched the two films, and PET-MAD relaxed them, and then, with every mass set to 25 u, melted the middle of the stack at 5000 K, held it at 3200 K for 4.5 ps, cooled it to 1400 K in 9 ps and then to 100 K, and relaxed it. r²SCAN in our DFT code at 500 eV (PAW, Γ point, dipole correction) then relaxed it for up to 12 steps, towards 0.12 eV/Å. Atoms tagged 0 stayed where the potentials put them, and those tagged 2 moved as one body. The undoped stacks' and crystalline oxides' values were calculated beforehand in our DFT code, with the same PAW files. A threshold shift is the vacuum step of a blank, which is the same stack with a layer of HfO₂, less this stack's. The learned potential is poor for open 4f shells, so it melted La in place of Nd, and only the DFT relaxation tells the two apart. There Nd is trivalent, with its 4f electrons held in the core, so their levels are left out of the gap.", "check_against_measurements": "This method missed its check: for six elements, differences between mean shifts were 0.32 V off, where 0.25 was allowed and predicting no change gives 0.44. That supports a large change's direction, and not its size. The other quantities are unchecked. No measured shift was compared for Nd. Measured with Sr alone, in other stacks: the most negative of five caps of unknown dose (Kirsch et al., Applied Physics Letters, 2008), whose shifts were 0.25 to 0.6 V in size (Sivasubramani et al., VLSI Symposium 2007).", "limits": "There is no silicon channel, gate metal or fixed charge, and the layer was put at the interface by hand. The potentials have no explicit long-range electrostatics. PET-MAD's energies favour large dipoles more than r²SCAN's do, so it probably exaggerates differences between layers. The slab's free faces can set its gap. The melt's height is fixed by an assumed volume for each oxide, which the added thickness mostly repeats.", "note": "This is one small glass. Its step scatters from glass to glass by 0.6 to 1.2 V, depending on the layer, so only the mean of many is a prediction. A state's shares are as our DFT code divides it among the atoms, and another division would give other shares.", "caution": "Some of these results are doubtful; see the notes after them.", "zero_of_the_shifts": "The blank only adds HfO₂ to HfO₂, which should shift nothing, yet its vacuum step lies 0.26 ± 0.05 V from that of the stack with no layer, for an unknown cause. So the zero of these shifts is unsure by about that much, and those from the blank were mostly more negative than the measured ones.", "threshold_shift_of_all_cells_V": {"mean": -0.916, "standard_error": 0.079, "cells": 127, "mean_from_the_stack_with_no_layer": -0.652}, "r2SCAN": {"vacuum_step_hafnia_less_silica_eV": -2.222, "slab_gap_eV": 3.386, "highest_filled_state_shares": {"O": 0.95, "Si": 0.03, "Hf": 0.0, "Nd": 0.01, "Sr": 0.01}, "lowest_empty_state_shares": {"O": 0.37, "Si": 0.0, "Hf": 0.62, "Nd": 0.0, "Sr": 0.0}, "threshold_shift_V": 0.702, "largest_force_left_eV_per_angstrom": 0.094, "dopants": {"Nd": {"effective_coordination_number": 5.75, "oxygen_bond_angstrom": 2.4, "share_of_its_oxygens_on_Si": 0.69, "share_of_its_oxygens_on_Hf": 0.38}, "Sr": {"effective_coordination_number": 6.46, "oxygen_bond_angstrom": 2.661, "share_of_its_oxygens_on_Si": 0.77, "share_of_its_oxygens_on_Hf": 0.31}}, "Si_O_Si_bridges": 38, "oxygens_on_one_Si": 20, "O_O_bonds": 0}, "structure_from_the_learned_potentials": {"cell_angstrom": [10.5, 10.5, 29.0], "elements": "O Si O Si O O O Si O O Si Si O O Si Si O Si O Si O O O O O O Si O O Si Si O Si O O O O O O O O O Si O Si Si Si Si O O O O O O O O Si Si O O O O Si Si O O Si O O O O Si O O Hf O Hf O O O O O O O Hf Hf O Hf O O O O O O O O O O O Hf O Hf O O O Hf Hf O Hf O Hf O O O O Hf O O O O O Hf Hf Hf O Hf O Hf O O O O O Hf Hf O Hf Hf Hf O Hf O Hf O Nd O O Nd O O Sr Nd O Nd O O O Nd O O O Sr Nd", "tags": "1001101011100111000101100011100111001000000110010111100010001011001111101211211111111112221221112222222121112221222121212221111122212112222111221111111111111111111", "positions_angstrom": [[6.907, 10.452, 15.558], [8.084, 5.656, 6.438], [2.458, 1.23, 7.635], [1.88, 2.174, 10.956], [4.215, 6.156, 9.724], [4.621, 7.228, 5.343], [2.371, 3.162, 9.692], [8.967, 0.831, 7.023], [1.61, 7.42, 13.383], [6.179, 8.184, 10.462], [3.772, 0.421, 16.795], [7.81, 8.662, 6.64], [7.625, 8.585, 8.273], [9.421, 4.415, 10.098], [1.667, 6.447, 12.096], [6.674, 9.286, 9.391], [8.011, 5.58, 8.067], [2.859, 3.557, 5.605], [8.404, 7.239, 6.111], [9.956, 4.996, 15.965], [5.014, 1.647, 7.081], [8.089, 8.668, 12.232], [3.182, 2.189, 11.854], [6.356, 9.006, 6.008], [0.539, 3.223, 7.803], [4.599, 8.04, 7.807], [8.56, 10.08, 11.548], [0.274, 5.562, 12.057], [6.618, 6.555, 12.566], [5.016, 5.669, 5.757], [3.93, 6.607, 8.233], [7.442, 10.379, 10.371], [1.252, 7.383, 9.105], [2.873, 5.359, 12.185], [9.648, 1.973, 6.074], [4.716, 5.544, 7.335], [1.335, 0.887, 10.12], [10.43, 6.488, 8.791], [6.643, 5.344, 5.673], [5.637, 10.237, 8.596], [2.336, 6.854, 7.991], [2.965, 3.714, 7.217], [6.07, 1.26, 8.228], [0.578, 2.91, 11.658], [7.28, 7.455, 11.456], [10.417, 3.417, 6.284], [4.815, 8.59, 6.277], [2.753, 0.773, 14.13], [9.85, 0.458, 8.317], [9.94, 9.828, 10.768], [1.338, 0.22, 13.522], [5.376, 3.888, 12.663], [1.696, 7.213, 10.646], [3.967, 4.629, 5.01], [7.546, 1.38, 7.581], [0.984, 8.976, 8.882], [6.427, 1.5, 15.805], [3.644, 0.997, 6.492], [3.87, 9.921, 6.062], [9.304, 4.615, 6.054], [9.093, 3.605, 15.857], [1.226, 3.705, 5.302], [9.043, 5.812, 9.324], [10.031, 4.216, 11.596], [8.76, 9.914, 6.235], [3.258, 1.998, 5.246], [0.289, 10.304, 9.48], [8.539, 0.76, 12.612], [5.807, 2.231, 9.518], [8.964, 3.817, 12.733], [8.315, 6.701, 10.458], [2.073, 2.758, 8.169], [0.981, 4.748, 15.584], [3.194, 8.864, 22.168], [6.538, 1.274, 19.797], [7.083, 5.078, 17.384], [1.441, 7.75, 22.453], [7.03, 6.986, 19.256], [1.724, 5.078, 19.237], [8.996, 6.193, 15.459], [1.577, 2.337, 20.326], [9.829, 5.252, 17.657], [4.807, 2.24, 20.402], [1.509, 10.275, 19.92], [3.226, 0.931, 19.95], [3.329, 6.352, 19.774], [4.876, 10.316, 19.771], [10.192, 10.337, 23.556], [8.441, 3.935, 23.982], [4.94, 3.934, 23.99], [1.446, 7.444, 20.264], [8.443, 1.129, 23.931], [1.444, 9.189, 23.98], [2.953, 1.259, 17.942], [8.477, 1.805, 20.365], [2.715, 10.465, 15.642], [10.191, 8.865, 22.167], [8.44, 9.187, 23.982], [4.941, 6.378, 23.932], [3.193, 5.084, 23.558], [10.189, 1.088, 21.971], [3.194, 10.334, 23.559], [1.439, 6.379, 23.925], [9.62, 7.425, 19.067], [1.438, 1.13, 23.928], [10.447, 5.784, 19.804], [10.385, 1.281, 19.836], [8.724, 4.737, 19.899], [6.692, 10.335, 23.558], [3.194, 3.615, 22.167], [8.44, 2.499, 22.456], [6.413, 7.671, 16.918], [6.688, 3.616, 22.169], [3.193, 1.088, 21.976], [4.942, 9.186, 23.985], [0.65, 8.799, 18.815], [6.686, 6.338, 21.976], [4.744, 7.726, 20.398], [6.689, 8.866, 22.166], [10.185, 2.582, 18.321], [10.191, 6.337, 21.972], [8.44, 7.75, 22.456], [6.69, 5.084, 23.56], [5.145, 5.742, 17.01], [3.785, 4.364, 16.697], [8.418, 3.496, 17.945], [4.026, 7.095, 18.038], [5.57, 8.627, 18.699], [1.444, 3.937, 23.982], [3.193, 6.338, 21.974], [4.945, 1.129, 23.934], [1.412, 8.429, 17.144], [8.443, 6.376, 23.926], [8.486, 10.365, 16.943], [6.693, 5.174, 20.045], [10.193, 3.613, 22.167], [4.942, 7.748, 22.457], [1.443, 2.499, 22.455], [10.193, 5.085, 23.555], [9.062, 8.526, 16.607], [8.234, 6.929, 17.446], [5.189, 5.986, 15.073], [4.941, 2.498, 22.459], [6.69, 1.09, 21.974], [3.528, 4.296, 14.092], [9.886, 0.426, 15.674], [9.806, 10.315, 18.592], [7.176, 4.797, 13.967], [7.457, 1.836, 17.104], [2.405, 2.314, 14.621], [5.822, 1.452, 12.256], [1.897, 3.457, 17.444], [4.2, 0.251, 13.619], [4.589, 4.162, 10.531], [6.782, 3.234, 19.172], [6.639, 2.486, 14.587], [4.79, 5.029, 19.542], [0.692, 8.835, 14.999], [4.878, 1.522, 16.311], [7.095, 10.093, 18.649], [4.524, 9.58, 17.211], [5.331, 8.643, 14.834], [10.095, 1.921, 13.975]]}, "structure_after_r2SCAN": {"cell_angstrom": [10.5, 10.5, 29.0], "elements": "O Si O Si O O O Si O O Si Si O O Si Si O Si O Si O O O O O O Si O O Si Si O Si O O O O O O O O O Si O Si Si Si Si O O O O O O O O Si Si O O O O Si Si O O Si O O O O Si O O Hf O Hf O O O O O O O Hf Hf O Hf O O O O O O O O O O O Hf O Hf O O O Hf Hf O Hf O Hf O O O O Hf O O O O O Hf Hf Hf O Hf O Hf O O O O O Hf Hf O Hf Hf Hf O Hf O Hf O Nd O O Nd O O Sr Nd O Nd O O O Nd O O O Sr Nd", "tags": "1001101011100111000101100011100111001000000110010111100010001011001111101211211111111112221221112222222121112221222121212221111122212112222111221111111111111111111", "positions_angstrom": [[6.676, 9.958, 14.991], [8.084, 5.656, 6.438], [2.458, 1.23, 7.635], [1.872, 2.1, 10.908], [4.264, 6.186, 9.716], [4.621, 7.228, 5.343], [2.388, 3.126, 9.692], [8.967, 0.831, 7.023], [1.873, 7.141, 13.292], [6.187, 8.125, 10.461], [3.54, -0.351, 16.359], [7.81, 8.662, 6.64], [7.625, 8.585, 8.273], [9.456, 4.345, 10.029], [1.771, 6.209, 11.987], [6.643, 9.238, 9.375], [8.011, 5.58, 8.067], [2.859, 3.557, 5.605], [8.404, 7.239, 6.111], [9.705, 4.293, 15.524], [5.014, 1.647, 7.081], [8.133, 8.579, 12.187], [3.146, 2.037, 11.835], [6.356, 9.006, 6.008], [0.539, 3.223, 7.803], [4.599, 8.04, 7.807], [8.53, 10.012, 11.51], [0.299, 5.451, 12.006], [6.595, 6.506, 12.6], [5.016, 5.669, 5.757], [3.93, 6.607, 8.233], [7.404, 10.324, 10.355], [1.255, 7.376, 9.101], [2.878, 5.02, 11.991], [9.648, 1.973, 6.074], [4.716, 5.544, 7.335], [1.352, 0.841, 10.057], [10.43, 6.488, 8.791], [6.643, 5.344, 5.673], [5.637, 10.237, 8.596], [2.336, 6.854, 7.991], [2.965, 3.714, 7.217], [6.07, 1.26, 8.228], [0.58, 2.81, 11.611], [7.277, 7.368, 11.457], [10.417, 3.417, 6.284], [4.815, 8.59, 6.277], [2.606, 0.264, 13.755], [9.85, 0.458, 8.317], [9.914, 9.805, 10.734], [1.173, -0.144, 13.1], [5.43, 3.6, 12.281], [1.736, 7.112, 10.617], [3.967, 4.629, 5.01], [7.546, 1.38, 7.581], [0.984, 8.976, 8.882], [6.129, 0.938, 15.432], [3.644, 0.997, 6.492], [3.87, 9.921, 6.062], [9.304, 4.615, 6.054], [8.732, 2.972, 15.427], [1.226, 3.705, 5.302], [9.063, 5.77, 9.312], [10.033, 4.119, 11.539], [8.76, 9.914, 6.235], [3.258, 1.998, 5.246], [0.27, 10.284, 9.461], [8.453, 0.706, 12.543], [5.79, 2.213, 9.505], [8.959, 3.651, 12.624], [8.299, 6.579, 10.482], [2.073, 2.758, 8.169], [0.656, 3.824, 15.056], [2.981, 8.057, 21.636], [6.323, 0.56, 19.213], [6.903, 4.43, 17.006], [1.229, 6.943, 21.922], [6.851, 6.349, 18.774], [1.543, 4.316, 18.643], [8.817, 5.546, 15.036], [1.385, 1.578, 19.816], [9.652, 4.562, 17.181], [4.577, 1.476, 19.869], [1.28, 9.516, 19.483], [2.998, 0.161, 19.435], [3.108, 5.601, 19.232], [4.655, 9.57, 19.231], [9.98, 9.53, 23.024], [8.228, 3.128, 23.45], [4.727, 3.127, 23.458], [1.234, 6.664, 19.736], [8.231, 0.322, 23.399], [1.232, 8.382, 23.448], [2.601, 0.446, 17.447], [8.264, 1.066, 19.815], [2.554, 9.747, 15.127], [9.979, 8.057, 21.635], [8.228, 8.38, 23.45], [4.729, 5.57, 23.401], [2.981, 4.277, 23.026], [9.976, 0.28, 21.44], [2.981, 9.527, 23.027], [1.226, 5.571, 23.393], [9.419, 6.714, 18.542], [1.225, 0.323, 23.397], [10.271, 5.047, 19.226], [10.174, 0.565, 19.293], [8.526, 4.036, 19.406], [6.48, 9.528, 23.027], [2.982, 2.808, 21.636], [8.228, 1.692, 21.924], [6.219, 6.991, 16.416], [6.475, 2.808, 21.637], [2.981, 0.281, 21.444], [4.73, 8.378, 23.454], [0.418, 8.107, 18.327], [6.474, 5.531, 21.445], [4.54, 6.95, 19.888], [6.477, 8.059, 21.634], [10.019, 1.917, 17.821], [9.979, 5.53, 21.44], [8.228, 6.943, 21.924], [6.478, 4.276, 23.028], [4.939, 5.046, 16.59], [3.572, 3.708, 16.207], [8.216, 2.809, 17.515], [3.788, 6.398, 17.54], [5.375, 7.906, 18.199], [1.232, 3.129, 23.45], [2.981, 5.531, 21.443], [4.733, 0.321, 23.403], [1.217, 7.841, 16.672], [8.231, 5.569, 23.394], [8.263, 9.741, 16.365], [6.497, 4.5, 19.488], [9.98, 2.806, 21.635], [4.729, 6.94, 21.925], [1.231, 1.692, 21.923], [9.98, 4.277, 23.023], [8.86, 7.915, 16.025], [8.047, 6.323, 16.924], [5.016, 5.301, 14.658], [4.728, 1.69, 21.927], [6.478, 0.282, 21.443], [3.538, 3.63, 13.731], [9.732, -0.058, 15.283], [9.593, 9.623, 18.055], [7.02, 4.373, 13.68], [7.208, 1.161, 16.726], [2.265, 1.72, 14.49], [5.725, 1.159, 11.958], [1.746, 2.652, 16.868], [4.057, -0.148, 13.207], [4.554, 4.102, 10.317], [6.563, 2.548, 18.716], [6.096, 2.147, 14.394], [4.603, 4.323, 18.936], [0.527, 8.451, 14.595], [4.649, 0.807, 16.096], [6.896, 9.371, 18.11], [4.299, 8.801, 16.696], [5.062, 7.932, 14.224], [10.142, 1.644, 13.759]]}, "notes_on_the_results": {"known_limit": "Where our DFT code holds a lanthanide's 4f shell in the core, it uses pslibrary's PAW files with an added f projector. That projector was set by agreement with VASP, so a repeat in VASP isn't wholly independent. "}, "run_times": ["melt and quench of 2 cells with the learned potential PET-MAD, 64 runs (163 atoms): 2,033 to 6,012 s each on 4 vCPUs (AMD EPYC, Intel Xeon).", "r²SCAN relaxation in our DFT code, 127 runs (163 atoms): 137 to 803 s each on 16 vCPUs (AMD EPYC, Intel Xeon).", "HSE06 single point in our DFT code, 4 runs (163 atoms): 498 to 912 s each on 16 vCPUs (AMD EPYC, Intel Xeon)."]}